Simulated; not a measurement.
{"formula": "Sc5AlSn3", "space_group": "P6_3/mcm", "property": "a calculation that gave no result", "of": {"calculation": "magnetocrystalline anisotropy", "settings": {"functional": "r2SCAN", "self-consistent": false}}, "method": {"name": "magnetocrystalline anisotropy, for the crystal as relaxed in r²SCAN", "program": "dft"}, "caution": "The crystal's structure or ground state is in some doubt; see the notes after the results.", "structure": {"cell": {"a": 8.675, "c": 6.093}, "sites": [["Sc", "4d", "1/3", "2/3", 0], ["Sc", "6g", 0.2696, 0, 0.25], ["Al", "2b", 0, 0, 0], ["Sn", "6g", 0.6176, 0, 0.25]], "relaxed_in": "r²SCAN", "starting_structure": "a calculated one from the Open Quantum Materials Database"}, "ground_state": {"method": "r²SCAN", "program": "dft", "energy_above_hull_meV_per_atom": 52, "magnetic_order": "antiferromagnetic", "kind_of_order_is_decided_in_this_method": false}, "notes_on_the_results": {"notes": ["The anisotropy is not settled, since the spins' response to spin–orbit coupling could not be solved.", "The remaining notes are on the crystal's structure and ground state.", "The magnetic order is undecided, since the lowest states are too close to rank with confidence. DFT often gives a metal weak moments that the real one lacks, so this one's may not be real."]}, "run_times": {"this_calculation": ["r²SCAN single point with force-theorem magnetic anisotropy, stopped by an error (18 atoms, 150 k-points, spin-polarised): 2.6 min on 16 vCPUs (Intel Xeon)."]}}